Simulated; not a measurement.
{"reaction": "GeCl3(NEtMe) → GeCl3 + NEtMe", "what": "Loss of NEtMe from trichloro(ethylmethylamino)germane as a radical, in the gas", "ligands": {"NEtMe": "ethylmethylamido"}, "about": "Each species is calculated as one uncharged molecule in vacuum, in its lowest form found, whatever its form in a real solid, liquid or vapour. Molecules are chosen to fill series, and some have never been made.", "series": ["Loss of NEtMe from MCl3(NEtMe) as a radical, in the gas", "Loss of X from GeCl3X as a radical, in the gas", "Loss of NEtMe from Ge(NEtMe)Z3 as a radical, in the gas"], "method": {"program": "The DFT code, in Gaussian basis sets, with all electrons and scalar relativity (X2C).", "structures": "Shapes, conformers and spins were searched with the learned potential OrbMol-v2. The lowest few of each spin were then relaxed in PBE0-D3(BJ), which also gave the harmonic vibrations. That used x2c-TZVPPall on C and H, and the energies' basis on other atoms.", "energies": "Single points on those structures, each with a search for lower electronic states, in x2c-TZVPPall (quadruple zeta from K on) with added diffuse functions, and with no counterpoise correction. Open shells are unrestricted, and so is a singlet where that lowers it. Each species has the spin that is lowest in ωB97M-V, which is the main method. ωB97M(2) is a double hybrid.", "CCSD(T)": "On restricted Hartree–Fock orbitals, in x2c-TZVPPall, plus MP2's change on going to x2c-QZVPPall with added diffuse functions. Hf to Hg instead have cc-pwCVTZ-PP and cc-pwCVQZ-PP, with core potentials. The valence is correlated, with any shells just under it, and the rest is frozen. It isn't extrapolated to a complete basis.", "thermal_terms": "An ideal gas at 1 bar, of rigid rotors with PBE0-D3(BJ)'s unscaled harmonic vibrations. The entropy of modes under about 100 cm⁻¹ is damped by Grimme's formula. Only one conformer counts, so entropies and free energies of floppy molecules are rough. All the methods share these terms, and the spin–orbit shift.", "charges_and_bond_orders": "Intrinsic charges and spin populations come from the DFT code's own form of intrinsic atomic orbitals, and bond orders are Wiberg–Mayer indices in similar orbitals.", "spin_orbit_coupling": "Only degenerate radicals' first-order lowering is counted, from their PBE0 orbitals, or for a free atom from the DFT code's built-in PBE atom."}, "check_against_measurements": "This reaction counts as unchecked, as the check had too few cases like it. On 36 measured main-group bond enthalpies (nearly all to H, halogens or alkyls, and none of them to Ga or In), ωB97M-V is off by a mean of 10 kJ/mol (3.1%), and passes the marks that were set beforehand.", "check_of_the_search": "Of 139 random reactions that were searched again, with 2.5 times the effort and other random starts, 0 of 263 species and 2 of 32 saddles came out over 4 kJ/mol lower. The largest fall in a barrier was 41 kJ/mol (13%). The reaction enthalpies moved by a mean of 0.1 kJ/mol (0.04%). That leaves out 1 whose repeat hadn't ended.", "products_less_reactants": {"enthalpy_at_298_K_kJ_per_mol": {"ωB97M-V": 296.1, "PBE0-D3(BJ)": 283.1, "r²SCAN-D4": 266.4, "ωB97M(2)": 312.9, "CCSD(T)": 314.9}, "agreement": "The 5 values agree on its sign. They span 49 kJ/mol, or 16% of ωB97M-V's.", "its_parts_kJ_per_mol": {"ωB97M-V electronic energy": 309.6, "spin–orbit shift": 0.0, "PBE0-D3(BJ) zero-point energy": -15.4, "heating to 298 K": 1.9}, "PBE0-D3(BJ)_entropy_at_298_K_J_per_mol_K": 193, "ωB97M-V_Gibbs_energy_at_1_bar_kJ_per_mol": {"298 K": 239, "500 K": 199, "700 K": 159}, "D3(BJ)_dispersion's_part_of_PBE0's_value_kJ_per_mol": 19.7}, "the_broken_bond_in_PBE0-D3(BJ)": {"ligand": "NEtMe", "distances_Å": {"Ge–N": 1.795}, "bond_order": 0.9, "relaxed_force_constant_N_per_m": 354, "ligand's_intrinsic_charge_e": -0.22, "ligand's_Bader_charge_e": -0.42, "electronic_energy_to_part_the_unrelaxed_fragments_kJ_per_mol": 309, "their_relaxation_afterwards_kJ_per_mol": {"the rest": -2, "the ligand": -12}}, "ceilings_on_the_rate": {"method": "A rough ceiling, as no path was searched: the equilibrium constant, times the rate at which the two products would rejoin if every collision of hard spheres 5 Å across did so, and at most kT/h. A barrier to rejoining, a change of spin or the need to line up makes the real rate lower, perhaps by powers of ten. It's the forward rate alone, in the high-pressure limit, so a small molecule at a reactor's pressure can be far slower, and a surface far faster. The rates aren't checked against measurements, and an error of 10 kJ/mol changes one 8-fold at 300 °C. The methods share their entropies, whose error can be tenfold too, and isn't in the spread.", "200 °C": {"log10_of_the_rate_per_s": {"ωB97M-V": -12.8, "PBE0-D3(BJ)": -11.3, "r²SCAN-D4": -9.5, "ωB97M(2)": -14.6, "CCSD(T)": -14.8}, "spread_across_methods_in_powers_of_ten": 5.4, "in_ωB97M-V": {"set_by": "the products' parting", "ΔH_kJ_per_mol": 295, "log10_of_the_prefactor_of_exp(−ΔH/RT)_per_s": 19.8}}, "300 °C": {"log10_of_the_rate_per_s": {"ωB97M-V": -7.1, "PBE0-D3(BJ)": -5.9, "r²SCAN-D4": -4.4, "ωB97M(2)": -8.6, "CCSD(T)": -8.8}, "spread_across_methods_in_powers_of_ten": 4.4, "in_ωB97M-V": {"set_by": "the products' parting", "ΔH_kJ_per_mol": 294, "log10_of_the_prefactor_of_exp(−ΔH/RT)_per_s": 19.7}}, "400 °C": {"log10_of_the_rate_per_s": {"ωB97M-V": -3.1, "PBE0-D3(BJ)": -2.1, "r²SCAN-D4": -0.8, "ωB97M(2)": -4.4, "CCSD(T)": -4.5}, "spread_across_methods_in_powers_of_ten": 3.8, "in_ωB97M-V": {"set_by": "the products' parting", "ΔH_kJ_per_mol": 292, "log10_of_the_prefactor_of_exp(−ΔH/RT)_per_s": 19.6}}}, "species": [{"species": "GeCl3(NEtMe)", "name": "trichloro(ethylmethylamino)germane", "formula": "C3H8Cl3GeN", "spin": "singlet", "starts_relaxed": {"by the learned potential": 24, "by DFT, until clearly higher": 3}, "in_PBE0-D3(BJ)": {"bonds_to_the_centre": [{"ligand": "Cl", "count": 1, "distances_Å": {"Ge–Cl": 2.146}, "bond_order": 0.83, "relaxed_force_constant_N_per_m": 235, "ligand's_intrinsic_charge_e": -0.31}, {"ligand": "Cl", "count": 2, "distances_Å": {"Ge–Cl": 2.126}, "bond_order": 0.88, "relaxed_force_constant_N_per_m": 260, "ligand's_intrinsic_charge_e": -0.28}, {"ligand": "NEtMe", "count": 1, "distances_Å": {"Ge–N": 1.795}, "bond_order": 0.9, "relaxed_force_constant_N_per_m": 354, "ligand's_intrinsic_charge_e": -0.22}], "angles_degrees": {"Cl–Ge–Cl": [106, 107, 109], "Cl–Ge–N": [109, 110, 115]}, "centre's_charge_e": {"intrinsic": 1.1, "Bader": 2.03}, "dipole_moment_D": 2.92, "highest_filled_level_eV": -7.19, "orbital_gap_eV": 5.68, "zero_point_energy_kJ_per_mol": 302.9, "entropy_at_298_K_J_per_mol_K": 457, "strongest_harmonic_infrared_bands_[cm⁻¹,km/mol]": [[427, 82], [443, 56], [458, 50], [1024, 68], [1222, 61]], "atoms_Å": "Ge 0.000 0.000 0.000; Cl 0.690 -1.984 -0.443; Cl -0.408 0.911 -1.877; Cl 1.595 1.028 0.954; C -1.111 -1.405 3.023; C -1.338 -0.008 2.469; N -1.474 0.080 1.022; C -2.673 -0.522 0.470; H -1.923 -2.084 2.756; H -0.178 -1.830 2.647; H -1.051 -1.372 4.112; H -0.521 0.648 2.774; H -2.252 0.420 2.894; H -2.719 -1.609 0.597; H -3.545 -0.081 0.962; H -2.748 -0.299 -0.595"}}, {"species": "GeCl3", "name": "germanium trichloride", "formula": "Cl3Ge", "spin": "doublet", "⟨S²⟩_in_ωB97M-V": 0.754, "starts_relaxed": {"by the learned potential": 16, "by DFT, until clearly higher": 3}, "in_PBE0-D3(BJ)": {"bonds_to_the_centre": [{"ligand": "Cl", "count": 3, "distances_Å": {"Ge–Cl": 2.149}, "bond_order": 0.96, "relaxed_force_constant_N_per_m": 230, "ligand's_intrinsic_charge_e": -0.26}], "angles_degrees": {"Cl–Ge–Cl": [109]}, "centre's_charge_e": {"intrinsic": 0.78, "Bader": 1.49}, "centre's_intrinsic_spin_population": 0.59, "dipole_moment_D": 1.15, "highest_filled_level_eV": -7.64, "orbital_gap_eV": 2.95, "zero_point_energy_kJ_per_mol": 9.8, "entropy_at_298_K_J_per_mol_K": 336, "strongest_harmonic_infrared_bands_[cm⁻¹,km/mol]": [[128, 3], [162, 4], [379, 9], [418, 183]], "atoms_Å": "Ge 0.000 0.000 0.000; Cl 1.586 -1.138 -0.899; Cl 0.638 2.044 0.179; Cl -0.378 -0.783 1.965"}}, {"species": "NEtMe", "name": "ethylmethylaminyl radical", "formula": "C3H8N", "smiles": "CC[N]C", "spin": "doublet", "⟨S²⟩_in_ωB97M-V": 0.754}], "run_times": ["search over shapes, conformers and spins, with the learned potential OrbMol-v2, 3 runs (4 to 16 atoms): 15 to 69 s each on 4 vCPUs (AMD EPYC, Intel Xeon).", "PBE0-D3(BJ) relaxations and vibrations, in the DFT code (16 atoms): 478 s on 8 vCPUs (AMD EPYC).", "single points in four functionals, with PBE0's charges and bond orders, in the DFT code (16 atoms): 139 s on 8 vCPUs (AMD EPYC).", "PBE0-D3(BJ) relaxations and vibrations, in the DFT code, 2 runs (4 to 12 atoms): 32 to 241 s each on 4 vCPUs (AMD EPYC).", "single points in four functionals, with PBE0's charges and bond orders, in the DFT code, 2 runs (4 to 12 atoms): 41 to 47 s each on 4 vCPUs (AMD EPYC).", "CCSD(T) in a triple-zeta basis, and MP2 in a quadruple-zeta one, in the DFT code (16 atoms): 365 s on 16 vCPUs (AMD EPYC).", "CCSD(T) in a triple-zeta basis, and MP2 in a quadruple-zeta one, in the DFT code, 2 runs (4 to 12 atoms): 48 to 94 s each on 8 vCPUs (AMD EPYC).", "PBE0-D3(BJ) single points of the two unrelaxed fragments, in the DFT code (4 atoms): 11 s on 4 vCPUs (AMD EPYC)."]}